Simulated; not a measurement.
{"formula": "La4Sb2Te", "space_group": "I-42d", "property": "plasma frequency and Fermi velocity", "method": {"name": "r²SCAN+rVV10", "program": "The DFT code and BoltzTraP2 26.3.1", "known_error": "In our tests on 28 metals, its plasma frequencies missed the measured ones by 13% in the median and were mostly too high, most of all in the magnets Fe and FeSn, at 1.7 and 2.6 times the measured."}, "notes": ["BoltzTraP2 interpolated the bands from 349 irreducible k-points. The sums over the Fermi surface are at 300 K, without spin–orbit coupling. The plasma frequency is Drude's, unscreened. All electrons are taken to have one mean free path λ, which isn't calculated. Correlations that make electrons heavier are left out."], "structure": {"cell": {"a": 9.628, "c": 9.681}, "sites": [["La", "16e", 0.073, 0.1793, 0.3057], ["Sb", "8d", 0.3754, 0.25, 0.125], ["Te", "4a", 0, 0, 0]], "relaxed_in": "r²SCAN+rVV10", "starting_structure": "a calculated one from the Alexandria database"}, "values": {"plasma_frequency_eV": 1.85, "rms_fermi_velocity_1e5_m_per_s": 2.05, "resistivity_times_mean_free_path_1e-16_ohm_m2": 30.8, "lowest_plasma_frequency_eV": 1.8, "highest_plasma_frequency_eV": 1.93, "resistivity_times_mean_free_path_along_best_axis_1e-16_ohm_m2": 28.6, "resistivity_times_mean_free_path_along_worst_axis_1e-16_ohm_m2": 32.1}, "ground_state": {"method": "r²SCAN+rVV10", "program": "dft", "energy_above_hull_meV_per_atom": 36, "magnetic_order": "none"}, "notes_on_the_results": {"notes": ["The plasma frequency is 1.80 eV in the ab plane and 1.93 along c, with a root mean square of 1.85. On their own k-mesh, these sums have 1.00 states per eV and atom at the Fermi level.", "The resistivity times λ is 32.1 × 10⁻¹⁶ Ω m² in the ab plane and 28.6 along c, with a harmonic mean of 30.8."]}, "run_times": {"this_property": ["r²SCAN+rVV10 single point with band energies, 7 runs (14 atoms, 5×5×5 k-mesh): from 23 s (bands at 27 k-points) to 1.8 min (bands at 320 k-points) on 16 vCPUs (AMD EPYC), summing to 7.3 min.", "BoltzTraP2, band interpolation and Boltzmann transport, 4 runs (14 atoms, 7 bands): from 3 s (27 irreducible k-points) to 4 s (349 irreducible k-points) on 4 vCPUs (AMD EPYC), summing to 13 s.", "Together these used 2.0 vCPU-hours."]}}